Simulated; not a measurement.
{"series": "Adatoms on monolayer WSe₂ under 2% biaxial compression", "what_changes": "what is put in", "about": "These values are gathered from the members' own records, and the series may have further members that aren't given here. A pair of members is compared in the methods that have both. The methods disagree on it if two put it in opposite orders, each by more than any stated margin, and it's otherwise too close to tell if one is within that margin. Signs are counted likewise. A percentage is null where the mean size is within the margin. Agreement between methods doesn't show that they're right.", "quantities": [{"quantity": "the neutral defect's formation energy, with every element from its own phase, in eV", "methods_and_checks": ["Plane-wave DFT, of single defects or pairs in free-standing monolayers, in cells of 72 to 252 sites at Γ, with no spin–orbit coupling. Each charge's lowest shape and spin was searched for, and charged cells are corrected to a lone defect. HSE06, r²SCAN+rVV10 and rev-vdW-DF2 are relaxed on their own lattices. The screened hybrid, whose exact exchange follows the sheet's screening, is a single point on HSE06's structure. X_Y is X on a site of Y, v a vacancy, ad an adatom and i an interstitial. The levels missed their lab check, by about 15% of the gap against 12 that were measured on substrates, and ordered those no better than chance. HSE06's type of doping was right in 24 of 26 cases. No formation energy was checked against a measurement."], "members": [{"member": "H_ad", "note": "At the charge 0 the same atoms were 0.5 eV lower as another defect, in HSE06, which isn't counted.", "HSE06": 2.05, "r²SCAN+rVV10": 1.98, "rev-vdW-DF2": 1.95}, {"member": "C_ad", "note": "At the charge 0 the same atoms were 2.8 eV lower as another defect, in HSE06, which isn't counted.", "HSE06": 6.02, "r²SCAN+rVV10": 5.97, "rev-vdW-DF2": 5.75}, {"member": "O_ad", "note": "At the charge 0 the same atoms were 0.9 eV lower as another defect, in HSE06, which isn't counted.", "HSE06": 0.71, "r²SCAN+rVV10": 0.48, "rev-vdW-DF2": 0.41}, {"member": "F_ad", "note": "In rev-vdW-DF2 a carrier spreads over the cell, unlike in HSE06.", "HSE06": -0.39, "r²SCAN+rVV10": -0.66, "rev-vdW-DF2": -0.8}, {"member": "Na_ad", "HSE06": 0.53, "r²SCAN+rVV10": 0.29, "rev-vdW-DF2": 0.25}, {"member": "Al_ad", "note": "At the charge 0 the same atoms were 0.3 eV lower as another defect, in HSE06, which isn't counted.", "HSE06": 2.71, "r²SCAN+rVV10": 2.71, "rev-vdW-DF2": 2.23}, {"member": "Cl_ad", "HSE06": 0.64, "r²SCAN+rVV10": 0.33, "rev-vdW-DF2": 0.22}, {"member": "K_ad", "note": "In r²SCAN+rVV10 and rev-vdW-DF2 a carrier spreads over the cell, unlike in HSE06.", "HSE06": 0.04, "r²SCAN+rVV10": -0.32, "rev-vdW-DF2": -0.26}, {"member": "Ti_ad", "note": "At the charge 0 the same atoms were 1.1 eV lower as another defect, in HSE06, which isn't counted.", "HSE06": 3.12, "r²SCAN+rVV10": 3.34, "rev-vdW-DF2": 3.63}, {"member": "Ni_ad", "note": "Its reservoir is a metal that HSE06 suits poorly.", "HSE06": 2.13, "r²SCAN+rVV10": 2.36, "rev-vdW-DF2": 2.19}, {"member": "Cu_ad", "HSE06": 2.54, "r²SCAN+rVV10": 2.87, "rev-vdW-DF2": 2.62}, {"member": "Se_ad", "HSE06": 1.45, "r²SCAN+rVV10": 1.45, "rev-vdW-DF2": 1.45}, {"member": "Pd_ad", "note": "Its reservoir is a metal that HSE06 suits poorly.", "HSE06": 1.73, "r²SCAN+rVV10": 2.31, "rev-vdW-DF2": 2.19}, {"member": "In_ad", "HSE06": 1.76, "r²SCAN+rVV10": 1.71, "rev-vdW-DF2": 1.45}, {"member": "Sb_ad", "note": "At the charge 0, r²SCAN+rVV10 has another shape or spin than HSE06, and rev-vdW-DF2 starts from that.", "HSE06": 2.46, "r²SCAN+rVV10": 2.54, "rev-vdW-DF2": 2.62}, {"member": "Hf_ad", "note": "At the charge 0 the same atoms were 2.8 eV lower as another defect, in HSE06, which isn't counted.", "HSE06": 4.97, "r²SCAN+rVV10": 4.93, "rev-vdW-DF2": 4.69}, {"member": "W_ad", "note": "At the charge 0 the same atoms were 3.1 eV lower as another defect, in HSE06, which isn't counted.", "HSE06": 7.11, "r²SCAN+rVV10": 7.25, "rev-vdW-DF2": 7.47}, {"member": "Pt_ad", "note": "Its reservoir is a metal that HSE06 suits poorly.", "HSE06": 3.11, "r²SCAN+rVV10": 3.61, "rev-vdW-DF2": 3.4}, {"member": "Au_ad", "HSE06": 2.51, "r²SCAN+rVV10": 2.87, "rev-vdW-DF2": 2.51}, {"member": "Bi_ad", "HSE06": 2.25, "r²SCAN+rVV10": 2.26, "rev-vdW-DF2": 2.45}], "agreement": {"margin": 0.1, "all methods": {"on_each_member's_sign": {"agree": 19, "disagree": 0, "too_close_to_tell": 1}, "on_each_pair's_order": {"agree": 170, "disagree": 7, "too_close_to_tell": 13}}, "r²SCAN+rVV10 against HSE06": {"on_each_member's_sign": {"agree": 19, "disagree": 0, "too_close_to_tell": 1}, "on_each_pair's_order": {"agree": 176, "disagree": 3, "too_close_to_tell": 11}, "mean_difference": 0.0415, "mean_absolute_difference_as_percent_of_the_mean_size": 8.4, "mean_absolute_difference_in_changes_between_members_as_percent_of_their_mean_size": 14.9}, "rev-vdW-DF2 against HSE06": {"on_each_member's_sign": {"agree": 19, "disagree": 0, "too_close_to_tell": 1}, "on_each_pair's_order": {"agree": 172, "disagree": 5, "too_close_to_tell": 13}, "mean_difference": -0.0515, "mean_absolute_difference_as_percent_of_the_mean_size": 10.9, "mean_absolute_difference_in_changes_between_members_as_percent_of_their_mean_size": 17.3}}}, {"quantity": "the (+1/0) level, in eV above the middle of each method's own gap", "methods_and_checks": ["Plane-wave DFT, of single defects or pairs in free-standing monolayers, in cells of 72 to 252 sites at Γ, with no spin–orbit coupling. Each charge's lowest shape and spin was searched for, and charged cells are corrected to a lone defect. HSE06, r²SCAN+rVV10 and rev-vdW-DF2 are relaxed on their own lattices. The screened hybrid, whose exact exchange follows the sheet's screening, is a single point on HSE06's structure. X_Y is X on a site of Y, v a vacancy, ad an adatom and i an interstitial. The levels missed their lab check, by about 15% of the gap against 12 that were measured on substrates, and ordered those no better than chance. HSE06's type of doping was right in 24 of 26 cases. No formation energy was checked against a measurement."], "members": [{"member": "H_ad", "note": "HSE06's gap is 2.15 eV. At the charge +1 the same atoms were 1.0 eV lower as another defect, in r²SCAN+rVV10's rough search, which isn't counted. At the charge 0 the same atoms were 0.5 eV lower as another defect, in HSE06, which isn't counted.", "HSE06": -0.23, "screened hybrid": -0.26, "r²SCAN+rVV10": -0.26, "rev-vdW-DF2": -0.22}, {"member": "C_ad", "note": "HSE06's gap is 2.15 eV. At the charge +1 the same atoms were 2.0 eV lower as another defect, in r²SCAN+rVV10's rough search, which isn't counted. At the charge 0 the same atoms were 2.8 eV lower as another defect, in HSE06, which isn't counted.", "HSE06": -0.25, "screened hybrid": -0.25, "r²SCAN+rVV10": -0.24, "rev-vdW-DF2": -0.18}, {"member": "O_ad", "note": "No such level was found in or near the gap."}, {"member": "F_ad", "note": "HSE06's gap is 2.15 eV. In rev-vdW-DF2 a carrier spreads over the cell, unlike in HSE06.", "HSE06": -1.03, "screened hybrid": -1.09, "r²SCAN+rVV10": -1.07, "rev-vdW-DF2": -1.14}, {"member": "Na_ad", "note": "HSE06's gap is 2.15 eV. In r²SCAN+rVV10 with spin–orbit coupling a carrier spreads over the cell, unlike in HSE06.", "HSE06": 0.47, "screened hybrid": 0.48, "r²SCAN+rVV10": 0.4, "rev-vdW-DF2": 0.24}, {"member": "Al_ad", "note": "HSE06's gap is 2.15 eV. At the charge 0 the same atoms were 0.3 eV lower as another defect, in HSE06, which isn't counted.", "HSE06": 0.4, "screened hybrid": 0.36, "r²SCAN+rVV10": 0.3, "rev-vdW-DF2": 0.22}, {"member": "Cl_ad", "note": "HSE06's gap is 2.15 eV.", "HSE06": -1.3, "screened hybrid": -1.32, "r²SCAN+rVV10": -1.27, "rev-vdW-DF2": -1.29}, {"member": "K_ad", "note": "HSE06's gap is 2.15 eV. In the screened hybrid, r²SCAN+rVV10, rev-vdW-DF2 and r²SCAN+rVV10 with spin–orbit coupling a carrier spreads over the cell, unlike in HSE06.", "HSE06": 0.6, "screened hybrid": 0.56, "r²SCAN+rVV10": 0.48, "rev-vdW-DF2": 0.36}, {"member": "Ti_ad", "note": "HSE06's gap is 2.15 eV. At the charge 0 the same atoms were 1.1 eV lower as another defect, in HSE06, which isn't counted.", "HSE06": 0.18, "screened hybrid": 0.07, "r²SCAN+rVV10": 0.03, "rev-vdW-DF2": -0.1}, {"member": "Ni_ad", "note": "HSE06's gap is 2.15 eV.", "HSE06": -0.43, "screened hybrid": -0.88, "r²SCAN+rVV10": -1.02, "rev-vdW-DF2": -1.06}, {"member": "Cu_ad", "note": "HSE06's gap is 2.15 eV.", "HSE06": 0.01, "screened hybrid": -0.02, "r²SCAN+rVV10": -0.07, "rev-vdW-DF2": -0.19}, {"member": "Se_ad", "note": "No such level was found in or near the gap."}, {"member": "Pd_ad", "note": "HSE06's gap is 2.15 eV.", "HSE06": -1.31, "screened hybrid": -1.32}, {"member": "In_ad", "note": "HSE06's gap is 2.15 eV.", "HSE06": 0.34, "screened hybrid": 0.29, "r²SCAN+rVV10": 0.27, "rev-vdW-DF2": 0.17}, {"member": "Sb_ad", "note": "HSE06's gap is 2.15 eV. At the charge 0, r²SCAN+rVV10 has another shape or spin than HSE06, and rev-vdW-DF2 starts from that.", "HSE06": -1.0, "screened hybrid": -0.95, "r²SCAN+rVV10": -0.86, "rev-vdW-DF2": -0.75}, {"member": "Hf_ad", "note": "HSE06's gap is 2.15 eV. At the charge 0 the same atoms were 2.8 eV lower as another defect, in HSE06, which isn't counted.", "HSE06": 0.12, "screened hybrid": 0.17, "r²SCAN+rVV10": 0.11, "rev-vdW-DF2": -0.16}, {"member": "W_ad", "note": "HSE06's gap is 2.15 eV. At the charge 0 the same atoms were 3.1 eV lower as another defect, in HSE06, which isn't counted.", "HSE06": -0.49, "screened hybrid": -0.55, "r²SCAN+rVV10": -0.58, "rev-vdW-DF2": -0.5}, {"member": "Pt_ad", "note": "HSE06's gap is 2.15 eV. The defect overlaps its images, so this value depends on the cell's size. In r²SCAN+rVV10 it moves by -0.12 eV from Γ to the zone's boundary.", "HSE06": -1.32, "screened hybrid": -1.27, "r²SCAN+rVV10": -1.17}, {"member": "Au_ad", "note": "HSE06's gap is 2.15 eV.", "HSE06": -0.97, "screened hybrid": -1.01, "r²SCAN+rVV10": -0.96, "rev-vdW-DF2": -0.93}, {"member": "Bi_ad", "note": "HSE06's gap is 2.15 eV.", "HSE06": -0.98, "screened hybrid": -0.98, "r²SCAN+rVV10": -0.9, "rev-vdW-DF2": -0.76}], "agreement": {"margin": 0.1, "all methods": {"on_each_member's_sign": {"agree": 15, "disagree": 1, "too_close_to_tell": 2}, "on_each_pair's_order": {"agree": 125, "disagree": 3, "too_close_to_tell": 25}}, "screened hybrid against HSE06": {"on_each_member's_sign": {"agree": 16, "disagree": 0, "too_close_to_tell": 2}, "on_each_pair's_order": {"agree": 135, "disagree": 0, "too_close_to_tell": 18}, "mean_difference": -0.0433, "mean_absolute_difference_as_percent_of_the_mean_size": 9.6, "mean_absolute_difference_in_changes_between_members_as_percent_of_their_mean_size": 11.6}, "r²SCAN+rVV10 against HSE06": {"on_each_member's_sign": {"agree": 15, "disagree": 0, "too_close_to_tell": 2}, "on_each_pair's_order": {"agree": 117, "disagree": 2, "too_close_to_tell": 17}, "mean_difference": -0.0547, "mean_absolute_difference_as_percent_of_the_mean_size": 17.5, "mean_absolute_difference_in_changes_between_members_as_percent_of_their_mean_size": 20.4}, "rev-vdW-DF2 against HSE06": {"on_each_member's_sign": {"agree": 13, "disagree": 1, "too_close_to_tell": 2}, "on_each_pair's_order": {"agree": 97, "disagree": 3, "too_close_to_tell": 20}, "mean_difference": -0.108, "mean_absolute_difference_as_percent_of_the_mean_size": 33.3, "mean_absolute_difference_in_changes_between_members_as_percent_of_their_mean_size": 33.5}}}, {"quantity": "the (0/-1) level, in eV above the middle of each method's own gap", "methods_and_checks": ["Plane-wave DFT, of single defects or pairs in free-standing monolayers, in cells of 72 to 252 sites at Γ, with no spin–orbit coupling. Each charge's lowest shape and spin was searched for, and charged cells are corrected to a lone defect. HSE06, r²SCAN+rVV10 and rev-vdW-DF2 are relaxed on their own lattices. The screened hybrid, whose exact exchange follows the sheet's screening, is a single point on HSE06's structure. X_Y is X on a site of Y, v a vacancy, ad an adatom and i an interstitial. The levels missed their lab check, by about 15% of the gap against 12 that were measured on substrates, and ordered those no better than chance. HSE06's type of doping was right in 24 of 26 cases. No formation energy was checked against a measurement."], "members": [{"member": "H_ad", "note": "HSE06's gap is 2.15 eV. At the charge 0 the same atoms were 0.5 eV lower as another defect, in HSE06, which isn't counted.", "HSE06": 0.6, "screened hybrid": 0.61, "r²SCAN+rVV10": 0.58, "rev-vdW-DF2": 0.47}, {"member": "C_ad", "note": "HSE06's gap is 2.15 eV. At the charge 0 the same atoms were 2.8 eV lower as another defect, in HSE06, which isn't counted.", "HSE06": 0.95, "screened hybrid": 0.9, "r²SCAN+rVV10": 0.83, "rev-vdW-DF2": 0.7}, {"member": "O_ad", "note": "HSE06's gap is 2.15 eV. At the charge 0 the same atoms were 0.9 eV lower as another defect, in HSE06, which isn't counted. At the charge -1 the same atoms were 0.6 eV lower as another defect, in r²SCAN+rVV10's rough search, which isn't counted.", "HSE06": 1.3, "screened hybrid": 1.24, "r²SCAN+rVV10": 1.17, "rev-vdW-DF2": 1.06}, {"member": "F_ad", "note": "HSE06's gap is 2.15 eV. In rev-vdW-DF2 a carrier spreads over the cell, unlike in HSE06.", "HSE06": -0.41, "screened hybrid": -0.4, "r²SCAN+rVV10": -0.38, "rev-vdW-DF2": -0.34}, {"member": "Na_ad", "note": "HSE06's gap is 2.15 eV. The defect overlaps its images, so this value depends on the cell's size. In r²SCAN+rVV10 it moves by +0.13 eV from Γ to the zone's boundary. In r²SCAN+rVV10 with spin–orbit coupling a carrier spreads over the cell, unlike in HSE06. At the charge -1, r²SCAN+rVV10 has another shape or spin than HSE06, and rev-vdW-DF2 starts from that.", "HSE06": 1.3, "screened hybrid": 1.29, "r²SCAN+rVV10": 1.17, "rev-vdW-DF2": 1.04}, {"member": "Al_ad", "note": "HSE06's gap is 2.15 eV. At the charge 0 the same atoms were 0.3 eV lower as another defect, in HSE06, which isn't counted.", "HSE06": 1.14, "screened hybrid": 1.1, "r²SCAN+rVV10": 1.03, "rev-vdW-DF2": 0.94}, {"member": "Cl_ad", "note": "HSE06's gap is 2.15 eV.", "HSE06": -0.34, "screened hybrid": -0.33, "r²SCAN+rVV10": -0.33, "rev-vdW-DF2": -0.28}, {"member": "K_ad", "note": "HSE06's gap is 2.15 eV. In the screened hybrid, r²SCAN+rVV10 and r²SCAN+rVV10 with spin–orbit coupling a carrier spreads over the cell, unlike in HSE06.", "HSE06": 1.24, "screened hybrid": 1.19, "r²SCAN+rVV10": 1.16}, {"member": "Ti_ad", "note": "HSE06's gap is 2.15 eV. At the charge 0 the same atoms were 1.1 eV lower as another defect, in HSE06, which isn't counted.", "HSE06": 1.36, "screened hybrid": 1.25, "r²SCAN+rVV10": 1.09, "rev-vdW-DF2": 0.85}, {"member": "Ni_ad", "note": "No such level was found in or near the gap."}, {"member": "Cu_ad", "note": "HSE06's gap is 2.15 eV.", "HSE06": 0.97, "screened hybrid": 1.0, "r²SCAN+rVV10": 0.95, "rev-vdW-DF2": 0.71}, {"member": "Se_ad", "note": "HSE06's gap is 2.15 eV.", "HSE06": 1.11, "screened hybrid": 1.05, "r²SCAN+rVV10": 0.99, "rev-vdW-DF2": 0.9}, {"member": "Pd_ad", "note": "HSE06's gap is 2.15 eV. At the charge -1 the carrier is lower when spread over the cell in r²SCAN+rVV10, where a higher state that holds it is counted.", "HSE06": 1.27, "screened hybrid": 1.27, "r²SCAN+rVV10": 1.22, "rev-vdW-DF2": 1.07}, {"member": "In_ad", "note": "HSE06's gap is 2.15 eV. At the charge -1, r²SCAN+rVV10 has another shape or spin than HSE06, and rev-vdW-DF2 starts from that.", "HSE06": 1.19, "screened hybrid": 1.15, "r²SCAN+rVV10": 1.07, "rev-vdW-DF2": 0.96}, {"member": "Sb_ad", "note": "HSE06's gap is 2.15 eV. At the charge 0, r²SCAN+rVV10 has another shape or spin than HSE06, and rev-vdW-DF2 starts from that.", "HSE06": 1.14, "screened hybrid": 1.08, "r²SCAN+rVV10": 0.92, "rev-vdW-DF2": 0.59}, {"member": "Hf_ad", "note": "HSE06's gap is 2.15 eV. At the charge -1, r²SCAN+rVV10 has another shape or spin than HSE06, and rev-vdW-DF2 starts from that. At the charge 0 the same atoms were 2.8 eV lower as another defect, in HSE06, which isn't counted.", "HSE06": 1.24, "screened hybrid": 1.19, "r²SCAN+rVV10": 1.01, "rev-vdW-DF2": 1.08}, {"member": "W_ad", "note": "HSE06's gap is 2.15 eV. At the charge 0 the same atoms were 3.1 eV lower as another defect, in HSE06, which isn't counted.", "HSE06": 1.24, "screened hybrid": 1.21, "r²SCAN+rVV10": 1.1, "rev-vdW-DF2": 0.85}, {"member": "Pt_ad", "note": "HSE06's gap is 2.15 eV.", "HSE06": 1.08, "screened hybrid": 0.95, "r²SCAN+rVV10": 0.89, "rev-vdW-DF2": 0.82}, {"member": "Au_ad", "note": "HSE06's gap is 2.15 eV.", "HSE06": 0.58, "screened hybrid": 0.53, "r²SCAN+rVV10": 0.44, "rev-vdW-DF2": 0.3}, {"member": "Bi_ad", "note": "HSE06's gap is 2.15 eV.", "HSE06": 1.25, "screened hybrid": 1.22, "r²SCAN+rVV10": 1.17, "rev-vdW-DF2": 0.96}], "agreement": {"margin": 0.1, "all methods": {"on_each_member's_sign": {"agree": 19, "disagree": 0}, "on_each_pair's_order": {"agree": 101, "disagree": 7, "too_close_to_tell": 63}}, "screened hybrid against HSE06": {"on_each_member's_sign": {"agree": 19, "disagree": 0}, "on_each_pair's_order": {"agree": 113, "disagree": 0, "too_close_to_tell": 58}, "mean_difference": -0.0374, "mean_absolute_difference_as_percent_of_the_mean_size": 4.2, "mean_absolute_difference_in_changes_between_members_as_percent_of_their_mean_size": 9.4}, "r²SCAN+rVV10 against HSE06": {"on_each_member's_sign": {"agree": 19, "disagree": 0}, "on_each_pair's_order": {"agree": 107, "disagree": 0, "too_close_to_tell": 64}, "mean_difference": -0.112, "mean_absolute_difference_as_percent_of_the_mean_size": 11.2, "mean_absolute_difference_in_changes_between_members_as_percent_of_their_mean_size": 19.1}, "rev-vdW-DF2 against HSE06": {"on_each_member's_sign": {"agree": 18, "disagree": 0}, "on_each_pair's_order": {"agree": 99, "disagree": 5, "too_close_to_tell": 49}, "mean_difference": -0.238, "mean_absolute_difference_as_percent_of_the_mean_size": 24.6, "mean_absolute_difference_in_changes_between_members_as_percent_of_their_mean_size": 33.0}}}]}